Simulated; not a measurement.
{"formula": "WS2", "space_group": "P6_3/mmc", "property": "a dopant's or impurity's charge states, levels and formation energy", "of": {"defect": "Bi on S's site"}, "series": ["Guests on S's site in WS2 (P6_3/mmc)", "Bi on S's site in different crystals"], "results": {"r²SCAN+rVV10": {"method": {"name": "r²SCAN+rVV10 supercell at one k-point, searched from several starting structures in PBEsol, corrected for its size, and set against HSE06's band edges, with the energies of the states that are stable or nearly so from a larger supercell of 114 atoms at four k-points", "program": "VASP 6.6.1 for the supercells and the alignment of the band edges, and our DFT code for the host's permittivities, gap in HSE06 and competing phases, with our own scripts for the search, the relaxations and the size correction", "known_error": "As it's run here, 23 levels of single acceptors were 0.20 eV from measured ones on average, or 48% of their mean depth, and mostly too deep. It gave no value for 1 more, which may be the harder ones. The tests of the method as it's run here weren't blind: the calculation, and our rules for which values count, were refined after results on those cases had been seen, though nothing was fitted to them. With earlier builds and no larger supercell, a blind test missed our pass mark on 15 acceptors, whose depths were 0.20 eV from measured ones on average (75% of the mean depth), and mostly too large. Formation energies were checked only for 8 interstitial 3d metals in Si, and were 0.43 eV (16%) from measured ones on average, and mostly too low.", "formation_energies": "They are VASP's, all raised by 0.02 eV, which is our DFT code's difference from it on single points at a charge of −1, each with its own elements. That is because VASP's PAW files here are lighter."}, "values": {"host_band_gap_in_HSE06_eV": 1.58, "stable_charges": [0, -1], "transition_levels": [{"charges": "0/-1", "above_valence_band_eV": 0.24, "below_conduction_band_eV": 1.34}], "formation_energy_with_fermi_level_at_valence_band_top_eV": {"+1": 2.18, "0": 1.86, "-1": 2.1}, "formation_energy_with_fermi_level_in_mid_gap_eV": 1.31, "growth_for_these_energies": {"favours_the_defect": "most", "chemical_potentials_from_elements_at_0_K_eV": {"Bi": 0.0, "S": -1.37}, "in_equilibrium_with": ["elemental Bi", "elemental W"]}, "unpaired_electrons": {"0": 1, "-1": 0}, "capture_of_a_carrier": {"check_of_the_relaxation_energy": {"method": "r²SCAN+rVV10 in VASP, on its own structures, corrected for each cell's size", "in_the_first_supercell_at_one_k_point_eV": 0.08, "in_114_atoms_with_four_k_points_eV": 0.04, "note": "With those four the defect's level is a partly filled band, which can hide a real Jahn–Teller distortion, so that cell's value may itself be too low."}, "charge_before": 0, "captures": "electron", "zero_phonon_line_eV": 1.34, "relaxation_energy_eV": 0.08, "mean_phonon_energy_meV": null, "huang_rhys_factor": null, "classical_barrier_to_nonradiative_capture_eV": null, "emission_peak_if_radiative_eV": 1.27, "emission_width_at_300_K_eV": 0.15}}, "bader_charges": {"method": "Bader's partition of r²SCAN+rVV10's density in our DFT code, on VASP's structures and spins, in units of e. They are usually much smaller than formal charges.", "by_the_cell's_charge": {"0": {"guest": 0.39, "atom_that_it_replaces": -0.73, "nearest_neighbours": [{"element": "W", "count": 3, "mean_charge": 1.23, "in_the_perfect_crystal": 1.46}, {"element": "S", "count": 9, "mean_charge": -0.77, "in_the_perfect_crystal": -0.73}]}, "−1": {"guest": 0.22, "atom_that_it_replaces": -0.73, "nearest_neighbours": [{"element": "W", "count": 3, "mean_charge": 1.21, "in_the_perfect_crystal": 1.46}, {"element": "S", "count": 9, "mean_charge": -0.78, "in_the_perfect_crystal": -0.73}]}}}, "second_code": {"method": "Our DFT code repeated the stable states in r²SCAN+rVV10 as single points on VASP's structures and spins, with its own PAW files and its own energies of the elements. It then searched each for a lower electronic state, with the spin free and the atoms held. The structures, the band edges, any change in a larger supercell and any hydrogen-like estimate are taken from the first calculation, so those aren't checked.", "levels_above_valence_band": {"(0/−1)": {"VASP_eV": 0.24, "dft_eV": 0.23, "difference_as_percent_of_the_gap": -0.6}}, "formation_energy_from_the_elements_in_mid_gap": {"VASP_eV": 2.66, "dft_eV": 2.68, "difference_as_percent": 0.8}, "search_by_charge": {"0": "It found no state more than 0.05 eV lower.", "−1": "It found no state more than 0.05 eV lower."}}, "g0w0": {"method": "Our DFT code ran G₀W₀ from r²SCAN, without spin–orbit coupling, on the host's own cell, with a k-mesh of 5×5×2, and on the defect's closed shells, with the supercell's 54 sites and one k-point. A closed shell's quasiparticle gives the level with the atoms held, and our own code corrects that for the cell's size, taking its charge as a point. It also adds the change that treating the layers as dielectric slabs makes to r²SCAN+rVV10's level in that cell. VASP's energy of the relaxation that follows is added where an electron leaves, and subtracted where one arrives. A level that takes several electrons at once is the mean of its steps. These levels weren't converged in the cell's size or checked against measurements, and a d or f level can depend strongly on the functional from which G₀W₀ starts.", "host's_gap_eV": 1.58, "levels": {"(0/−1)": {"r²SCAN+rVV10's_level_as_percent_of_HSE06's_gap": 15, "G₀W₀'s_level_above_its_valence_band_eV": 0.23, "as_percent_of_its_gap": 14, "steps": [{"from_charge": -1, "to_charge": 0, "G₀W₀'s_level_with_the_atoms_held_eV": 0.17, "r²SCAN+rVV10's_relaxation_energy_eV": 0.06}]}}}}, "HSE06": {"method": {"name": "HSE06 supercell at one k-point, with the atoms relaxed from where r²SCAN+rVV10 left them after a search in PBEsol, and corrected for its size, with r²SCAN+rVV10's changes of energy in a larger supercell of 114 atoms at four k-points", "program": "Our DFT code, after the semilocal runs in VASP 6.6.1, with our own scripts for the search, the relaxations and the size correction", "known_error": "As it's run here, 22 levels of single acceptors were 0.12 eV from measured ones on average, or 29% of their mean depth. It gave no value for 2 more, which may be the harder ones. The tests of the method as it's run here weren't blind: the calculation, and our rules for which values count, were refined after results on those cases had been seen, though nothing was fitted to them."}, "values": {"host_band_gap_eV": 1.59, "stable_charges": [0, -1], "transition_levels": [{"charges": "0/-1", "above_valence_band_eV": 0.09, "below_conduction_band_eV": 1.5}]}}, "DD-RSH-CAM": {"method": {"name": "DD-RSH-CAM supercell at one k-point, with the atoms relaxed from where r²SCAN+rVV10 left them after a search in PBEsol, and corrected for its size, with r²SCAN+rVV10's changes of energy in a larger supercell of 114 atoms at four k-points", "program": "Our DFT code, after the semilocal runs in VASP 6.6.1, with our own scripts for the search, the relaxations and the size correction", "known_error": "As it's run here, 20 levels of single acceptors were 0.53 eV from measured ones on average, or 122% of their mean depth, and mostly too deep. We count that as a miss. It gave no value for 4 more, which may be the harder ones. The tests of the method as it's run here weren't blind: the calculation, and our rules for which values count, were refined after results on those cases had been seen, though nothing was fitted to them."}, "values": {"host_band_gap_eV": 1.62, "stable_charges": [0, -1], "transition_levels": [{"charges": "0/-1", "above_valence_band_eV": 0.16, "below_conduction_band_eV": 1.46}], "capture_of_a_carrier": {"check_of_the_relaxation_energy": {"method": "r²SCAN+rVV10 in VASP, on its own structures, corrected for each cell's size", "in_the_first_supercell_at_one_k_point_eV": 0.08, "in_114_atoms_with_four_k_points_eV": 0.04, "note": "With those four the defect's level is a partly filled band, which can hide a real Jahn–Teller distortion, so that cell's value may itself be too low."}, "charge_before": 0, "captures": "electron", "zero_phonon_line_eV": 1.46, "relaxation_energy_eV": 0.1, "mean_phonon_energy_meV": 22, "huang_rhys_factor": 4.4, "classical_barrier_to_nonradiative_capture_eV": 4.76, "emission_peak_if_radiative_eV": 1.36, "emission_width_at_300_K_eV": 0.17}}}}, "agreement": "The functionals r²SCAN+rVV10, HSE06 and DD-RSH-CAM agree that this defect can turn negative (an acceptor level), and that it is stable at a charge of 0 and −1. A level counts here however deep it is, and needn't dope the crystal. The one level that can be compared is (0/−1): r²SCAN+rVV10, HSE06 and DD-RSH-CAM put it 15%, 6% and 10% of the way up their gaps, and differ by 9% of the gap. These results aren't independent: the hybrids start from r²SCAN+rVV10's structures and spins, or from each other's, and try no other charge, and r²SCAN+rVV10 takes HSE06's band edges.", "formation_energy_from_the_elements_in_mid_gap": {"about": "The guest comes from its element at 0 K, and any atom that it replaces returns to its own, so no compound limits their chemical potentials. The Fermi level is in the middle of HSE06's gap, and each method has its own lowest charge there. The elements have r²SCAN's structures and magnetic orders in each method, but for weak moments and moves worth under 0.05 eV, and any change that r²SCAN found in a larger supercell is added in each. Unless it's noted otherwise, the r²SCAN and rev-vdW-DF2 values are VASP's, shifted by our DFT code's difference from it on single points in r²SCAN. The HSE06 value comes from the same code and supercells as its levels, with no dispersion forces. The rev-vdW-DF2 value comes from single points in VASP on r²SCAN's structures and spins, at each charge within 0.5 eV of the lowest in r²SCAN. HSE06's and rev-vdW-DF2's formation energies haven't been checked against measurements.", "r²SCAN+rVV10": {"program": "VASP, shifted towards our DFT code", "charge": -1, "energy_eV": 2.68}, "HSE06": {"program": "our DFT code", "charge": -1, "energy_eV": 2.61, "by_charge_with_fermi_level_at_valence_band_top_eV": {"0": 3.31, "−1": 3.4}}, "rev-vdW-DF2": {"program": "VASP, shifted towards our DFT code", "charge": -1, "energy_eV": 2.6}, "agreement": {"on_the_sign": "they agree", "spread_eV": 0.08, "spread_as_percent_of_the_mean_size": 3}}, "explaining_quantities": {"about": "These are for the first supercell, and the charges that came out stable, except those whose energy is only an estimate. Each functional relaxes from the last one's structure, and stops once it's predicted to gain under 8 meV more (16 in r²SCAN, after its first step), so distances may be a few hundredths of an Å off its own minimum, or still the last one's. One k-point can split bonds that should be equal, by as much as 6% for a soft centre in a narrow gap, and so a splitting of that size doesn't show a real distortion. A guest's move off its site may be false too. Orbitals are Kohn–Sham ones at the supercell's one k-point, which misses the band edges, and count from that functional's own valence-band top with no correction for the cell's charge, so they aren't transition levels. The nearest atoms needn't all be bonded.", "host_band_edges_on_r²SCAN+rVV10's_structure_with_the_mean_potentials_aligned": {"r²SCAN+rVV10": {"valence_band_top_eV": 0.0, "conduction_band_bottom_eV": 1.15}, "HSE06": {"valence_band_top_eV": -0.25, "conduction_band_bottom_eV": 1.33}}, "host_static_permittivity_in_r²SCAN_principal_values": [5.4, 13.3, 13.3], "r²SCAN+rVV10": {"moments_and_shares": "within VASP's atomic spheres", "nearest_atoms_of_the_replaced_atom_Å": {"W": [2.4, 2.41, 2.41]}, "by_charge": {"0": {"no_atom_moved_in_this_functional": true, "nearest_atoms_Å": {"W": [2.83, 2.86, 2.87], "S": [3.22, 3.22, 3.22, 3.22, 3.23, 3.23, 3.23, 3.24, 3.24]}, "guest_off_its_site_Å": 0.5, "largest_move_of_a_host_atom_Å": 0.13, "the_cell's_moment_μB": 1, "moment_on_the_guest_μB": 0.22, "highest_filled_orbital": {"eV": -0.23, "percent_on_the_guest": 5}, "lowest_empty_orbital": {"eV": 0.02, "percent_on_the_guest": 22}}, "-1": {"no_atom_moved_in_this_functional": true, "nearest_atoms_Å": {"W": [2.81, 2.82, 2.82], "S": [3.22, 3.22, 3.23, 3.23, 3.24, 3.24, 3.27, 3.27, 3.27]}, "guest_off_its_site_Å": 0.44, "largest_move_of_a_host_atom_Å": 0.13, "the_cell's_moment_μB": 0, "highest_filled_orbital": {"eV": 0.11, "percent_on_the_guest": 20}, "lowest_empty_orbital": {"eV": 1.54, "percent_on_the_guest": 1}}}}, "HSE06": {"moments_and_shares": "Hirshfeld's and Voronoi's, in our DFT code", "nearest_atoms_of_the_replaced_atom_Å": {"W": [2.39, 2.4, 2.4]}, "by_charge": {"0": {"no_atom_moved_in_this_functional": true, "nearest_atoms_Å": {"W": [2.82, 2.85, 2.86], "S": [3.22, 3.22, 3.22, 3.23, 3.24, 3.24, 3.24, 3.25, 3.25]}, "guest_off_its_site_Å": 0.5, "largest_move_of_a_host_atom_Å": 0.13, "the_cell's_moment_μB": 1, "moment_on_the_guest_μB": 0.22, "highest_filled_orbital": {"eV": -0.29, "percent_on_the_guest": 4}, "lowest_empty_orbital": {"eV": 0.33, "percent_on_the_guest": 21}}, "-1": {"nearest_atoms_Å": {"W": [2.78, 2.78, 2.78], "S": [3.22, 3.22, 3.23, 3.23, 3.23, 3.24, 3.31, 3.31, 3.31]}, "guest_off_its_site_Å": 0.41, "largest_move_of_a_host_atom_Å": 0.12, "the_cell's_moment_μB": 0, "highest_filled_orbital": {"eV": 0.04, "percent_on_the_guest": 13}, "lowest_empty_orbital": {"eV": 1.98, "percent_on_the_guest": 0}}}}, "DD-RSH-CAM": {"moments_and_shares": "Hirshfeld's and Voronoi's, in our DFT code", "nearest_atoms_of_the_replaced_atom_Å": {"W": [2.39, 2.4, 2.4]}, "by_charge": {"0": {"nearest_atoms_Å": {"W": [2.83, 2.86, 2.87], "S": [3.21, 3.22, 3.22, 3.23, 3.23, 3.24, 3.24, 3.24, 3.24]}, "guest_off_its_site_Å": 0.52, "largest_move_of_a_host_atom_Å": 0.13, "the_cell's_moment_μB": 1, "moment_on_the_guest_μB": 0.21, "highest_filled_orbital": {"eV": -0.27, "percent_on_the_guest": 5}, "lowest_empty_orbital": {"eV": 0.42, "percent_on_the_guest": 21}}, "-1": {"nearest_atoms_Å": {"W": [2.79, 2.8, 2.8], "S": [3.22, 3.22, 3.23, 3.23, 3.23, 3.24, 3.29, 3.29, 3.3]}, "guest_off_its_site_Å": 0.44, "largest_move_of_a_host_atom_Å": 0.12, "the_cell's_moment_μB": 0, "highest_filled_orbital": {"eV": 0.07, "percent_on_the_guest": 16}, "lowest_empty_orbital": {"eV": 2.02, "percent_on_the_guest": 1}}}}}, "structure": {"host": {"relaxed_in": "r²SCAN+rVV10", "relaxed_by": "our DFT code", "cell": {"a": 3.17, "c": 12.494}, "sites": [["W", "2c", "1/3", "2/3", 0.25], ["S", "4f", "1/3", "2/3", 0.6249]], "starting_structure": "a measured one from the Crystallography Open Database"}, "defect_in_r²SCAN+rVV10": {"supercell_vectors_Å": [[9.511, 0.0, 0.0], [4.756, 8.237, 0.0], [0.0, 0.0, 12.494]], "the_16_nearest_atoms_from_the_guest_by_charge_Å": {"0": [["W", -1.59, -0.91, 2.15], ["W", 1.63, -0.89, 2.17], ["W", 0.04, 1.86, 2.18], ["S", 1.59, -2.73, 0.61], ["S", -1.57, 2.74, 0.61], ["S", -1.58, -0.91, -2.65], ["S", -1.59, -2.74, 0.59], ["S", -3.17, 0.0, 0.59], ["S", 1.61, -0.91, -2.65], ["S", 0.01, 1.85, -2.65], ["S", 1.6, 2.75, 0.6], ["S", 3.18, 0.01, 0.59], ["S", 0.01, 0.0, 3.67], ["W", 0.01, 0.0, -4.2], ["W", 0.0, -3.64, 2.15], ["W", -3.16, 1.82, 2.15]], "-1": [["W", -1.61, -0.93, 2.1], ["W", 1.62, -0.94, 2.11], ["W", 0.0, 1.87, 2.11], ["S", 1.58, 2.75, 0.55], ["S", 3.17, -0.01, 0.54], ["S", -3.18, -0.01, 0.54], ["S", -1.6, 2.76, 0.55], ["S", -1.6, -2.76, 0.54], ["S", 1.59, -2.77, 0.55], ["S", 0.0, 1.84, -2.7], ["S", -1.59, -0.93, -2.7], ["S", 1.6, -0.93, -2.7], ["S", 0.0, -0.01, 3.6], ["W", 3.18, 1.83, 2.1], ["W", -3.18, 1.83, 2.1], ["W", 0.0, -3.67, 2.1]]}}}, "notes": {"on all the methods": ["Charges from +3 to −1 were calculated, in a supercell of 54 atoms whose images lie 9.5 Å apart. There, at one mean-value k-point, away from Γ, VASP relaxed 39 defect structures with PBEsol, and then, with r²SCAN+rVV10, the best at each charge that the defect held. A relaxation stops, often at its first step in the second functional, once it is predicted to gain under 4 meV more in the first or 8 meV in the second (16 after its first step), and that gain is counted. One that runs out of steps may have up to 50 meV left. The size correction (after Kumagai and Oba) uses a static permittivity of 5.4 to 13.3 by axis. That correction takes the crystal as uniform, and served for the search's comparisons of sites, structures and spins in PBEsol and r²SCAN+rVV10, and for relaxation energies. For the formation energies and levels it was then replaced, in each functional and supercell, by a like correction for a Gaussian charge in a stack of dielectric slabs, one for each layer, with 0.8 Å of vacuum between them and the same overall permittivities. That includes a dipole across the nearest gap between layers, whose size was matched to the far atoms' potentials. None of the tests against measurements used the slabs. Of the structures in PBEsol, 20 began from random distortions, at charges of +1, 0 and −1. Where PBEsol left other forms near the best there, the lowest few were relaxed in r²SCAN+rVV10 too. That stage found no clearly lower state that is counted.", "Each layer's mean position in its plane was held, since in a supercell one defect can make whole layers slide, as it couldn't in a large crystal. Spin–orbit coupling is left out, and could move a level in the 6p shell of Bi by half an eV or more, though hardly one in its 6s shell.", "Only the nearest neighbours are listed, so longer bonds may be left out.", "Every value leaves out spin–orbit coupling, which in r²SCAN+rVV10 narrows the host's gap by 0.05 eV (4%).", "The host was relaxed with its symmetry kept. On a coarser k-mesh that both codes took, VASP's gap with the supercell's PAW files differs from our DFT code's in HSE06 by +0.033 eV (+2.1%), and in DD-RSH-CAM by +0.042 eV (+2.6%). The conduction-band bottom is set by our DFT code's gap, so depths below it from VASP's cells would change by as much against VASP's own.", "DD-RSH-CAM's share of exact exchange comes from the electronic permittivity in r²SCAN, and wasn't made self-consistent. Fitted to the screening in the random-phase approximation on r²SCAN's bands, its inverse range is 1.40 Å⁻¹.", "The search can still miss a lower structure. In 91 settled defects of a random sample, twelve further random starting structures at each charge that they held lowered the least energy at some Fermi level by over 0.1 eV in 11, in r²SCAN's first supercell. The median of those falls was 0.4 eV (17% of the gap), and the largest 1.9 eV. Counting unstable charges too, 27 of 424 states fell by over 0.1 eV. This record's values include no such further random structures.", "To scale any error here, 0.1 eV is 6.3% of this crystal's gap in HSE06. The tests and other runs of ours that the methods' notes cite mostly used earlier builds of the programs."], "on r²SCAN+rVV10": ["Aligned by the mean electrostatic potential, HSE06's valence-band top lies 0.25 eV below r²SCAN+rVV10's, and its conduction-band bottom 0.19 eV above r²SCAN+rVV10's, whose gap is 1.15 eV with the supercell's settings. Unless it is said below, a deep level stays put while those edges move, so its depth changes by that edge's shift.", "With r²SCAN+rVV10, VASP also relaxed the states that are stable or nearly so in a larger supercell, of 114 atoms whose images lie 13.8 Å apart, and corrected them likewise. That changed their energies by −0.05 eV at +1, +0.04 eV at 0 and +0.04 eV at −1. In that cell they and the perfect crystal were last relaxed with four k-points in place of one, which by itself changed their energies by up to 0.01 eV, except that a state with a trapped or a widely spread carrier kept one, and takes that change from a state without it. The results include those changes, while the structures and the relaxation that follows a capture are the first cell's. Any other charge takes the change of the nearest one that was repeated. Counting from the valence-band top, the first cell alone gave (0/−1) at 0.24 eV.", "No positive state was found to be stable in the gap (though the crossing (+1/0) lies only 0.32 eV inside the valence band).", "At a charge of −1, it has 3 W at 2.81 Å and 9 S at 3.22 to 3.27 Å, where S had 3 W at 2.41 Å and 6 S at 3.17 Å, and lies 0.4 Å off the site. At a charge of 0, with one unpaired electron and 60% of the atoms' spin on one Bi and two W, it has 3 W at 2.83 to 2.87 Å and 9 S at 3.23 Å, where S had 3 W at 2.41 Å and 6 S at 3.17 Å, and lies 0.5 Å off the site.", "At a charge of 0 the defect can capture an electron from the conduction-band bottom, which frees 1.34 eV. The atoms then move, by 1.3 amu^½ Å in mass-weighted distance, and give 0.08 eV to phonons, so the emission peaks at 1.27 eV. They relax too little within the cell for the phonons' energy to be told from noise, but by a classical estimate the band is 0.15 eV wide at half its height at 300 K. As it came, that energy is 23 meV, for a Huang–Rhys factor of 3.3, which is only for information. The two states' parabolas cross 5.2 eV up, which is the classical barrier to capture without light. Any error in HSE06's gap passes into these energies. With so little relaxation the barrier can't be told from noise either. In our tests of an earlier version of this method in GaN, emission peaks were 0.15 to 0.9 eV too low, or 4 to 26% of its gap.", "These further numbers aren't settled. At a charge of 0 the search for a trapped hole found one that is bound by 0.01 eV, but only 23% of it lies on its leading atom. The distortion that traps the hole costs 0.10 eV, so that its light would peak at 1.47 eV.", "The supercell's shape and volume were held, and the strain around this Bi reaches its images, so the formation energies may be too high or too low.", "At a charge of +1, where it isn't stable, the last carriers may be the band's own, which only so small a cell holds near the defect.", "The chemical potentials rest on energies at 0 K in r²SCAN+rVV10, by our DFT code, of the elements, the host and any competing phases, each relaxed within its symmetry and searched for lower magnetic states in small cells. Those phases were picked from lists of known and predicted crystals by earlier calculations and learned potentials' estimates, so one may have been missed. Unmeasured cells that seem to be only the host with a little of the guest weren't counted."], "on HSE06": ["Our DFT code then relaxed the perfect cell and four of the defect's structures in HSE06, on the same lattice but without dispersion forces. The perfect cell's atoms moved by up to 0.01 Å, which gained 0.04 eV, and the defect's structures were given the same moves beforehand. The valence-band top and the gap of 1.59 eV are HSE06's by our DFT code for the crystal's own cell, whose atoms were relaxed likewise, but on a k-mesh and with its symmetry kept. That widened the gap by 0.01 eV.", "At each structure's end our DFT code searched for a lower electronic state, with the net spin free. The atoms were held in that search, so it can miss a state that is lower only once they have moved. For the states that count it found none more than 0.03 eV lower.", "With r²SCAN+rVV10, VASP also relaxed the states that are stable or nearly so in a larger supercell, of 114 atoms whose images lie 13.8 Å apart, and corrected them likewise. That changed their energies by −0.05 eV at +1, +0.04 eV at 0 and +0.04 eV at −1. In that cell they and the perfect crystal were last relaxed with four k-points in place of one, which by itself changed their energies by up to 0.01 eV, except that a state with a trapped or a widely spread carrier kept one, and takes that change from a state without it. HSE06 wasn't run in that cell, and its energies at those charges are given the same changes. Any other charge takes the change of the nearest one that was repeated.", "As the Fermi level rises through the gap, the defect's charge goes from 0 to −1. (0/−1) lies 0.09 eV above the valence-band top and 1.50 eV below the conduction-band bottom. No positive state was found to be stable in the gap (though the crossing (+1/0) lies only 0.24 eV inside the valence band).", "Counting from the valence-band top, the study from r²SCAN+rVV10's energies, in HSE06's gap of 1.58 eV on r²SCAN's structure, has (0/−1) at 0.24 eV.", "At a charge of −1, it has 3 W at 2.78 Å and 9 S at 3.22 to 3.31 Å, where S had 3 W at 2.40 Å and 6 S at 3.17 Å, and lies 0.4 Å off the site. At a charge of 0, with one unpaired electron and 57% of the atoms' spin on two W and one Bi, it has 3 W at 2.82 to 2.86 Å and 9 S at 3.22 to 3.25 Å, where S had 3 W at 2.40 Å and 6 S at 3.17 Å, and lies 0.5 Å off the site.", "The defect's own relaxation in HSE06 gained 0.02 eV at +1, 0.00 eV at 0 and 0.00 eV at −1."], "on DD-RSH-CAM": ["Our DFT code then relaxed the perfect cell and four of the defect's structures in DD-RSH-CAM, on the same lattice but without dispersion forces. The perfect cell's atoms moved by up to 0.01 Å, which gained 0.03 eV, and the defect's structures were given the same moves beforehand. The valence-band top and the gap of 1.62 eV are DD-RSH-CAM's by our DFT code for the crystal's own cell, whose atoms were relaxed likewise, but on a k-mesh and with its symmetry kept. That widened the gap by 0.01 eV. DD-RSH-CAM's share of exact exchange falls from 100% at short range to 9% at long range, which is the inverse of the crystal's electronic permittivity, and is half way between at 0.3 Å. Where a band edge is made of d levels whose shell isn't full, DD-RSH-CAM's gap can be far too wide: by 1 to 3 eV in the monoxides from MnO to NiO (Liu et al., 2020, J. Phys.: Condens. Matter 32, 015502). In our tests it is 0.7 eV too wide in TiO₂, whose shell is empty, and in LiCoO₂, whose cobalt has no moment, it is 6.5 eV where HSE06 gives 4.2.", "At each structure's end our DFT code searched for a lower electronic state, with the net spin free. The atoms were held in that search, so it can miss a state that is lower only once they have moved. For the states that count it found none more than 0.03 eV lower.", "With r²SCAN+rVV10, VASP also relaxed the states that are stable or nearly so in a larger supercell, of 114 atoms whose images lie 13.8 Å apart, and corrected them likewise. That changed their energies by −0.05 eV at +1, +0.04 eV at 0 and +0.04 eV at −1. In that cell they and the perfect crystal were last relaxed with four k-points in place of one, which by itself changed their energies by up to 0.01 eV, except that a state with a trapped or a widely spread carrier kept one, and takes that change from a state without it. DD-RSH-CAM wasn't run in that cell, and its energies at those charges are given the same changes. Any other charge takes the change of the nearest one that was repeated.", "As the Fermi level rises through the gap, the defect's charge goes from 0 to −1. (0/−1) lies 0.16 eV above the valence-band top and 1.46 eV below the conduction-band bottom. No positive state was found to be stable in the gap (though the crossing (+1/0) lies only 0.16 eV inside the valence band).", "Counting from the valence-band top, the study from r²SCAN+rVV10's energies, in HSE06's gap of 1.6 eV, has (0/−1) at 0.24 eV. That puts (0/−1) 1.34 eV below HSE06's conduction-band bottom.", "At a charge of −1, it has 3 W at 2.80 Å and 9 S at 3.22 to 3.30 Å, where S had 3 W at 2.40 Å and 6 S at 3.17 Å, and lies 0.4 Å off the site. At a charge of 0, with one unpaired electron and 58% of the atoms' spin on two W and one Bi, it has 3 W at 2.83 to 2.87 Å and 9 S at 3.21 to 3.24 Å, where S had 3 W at 2.40 Å and 6 S at 3.17 Å, and lies 0.5 Å off the site.", "The defect's own relaxation in DD-RSH-CAM gained 0.01 eV at +1, 0.01 eV at 0 and 0.00 eV at −1.", "At a charge of 0 the defect can capture an electron from the conduction-band bottom, which frees 1.46 eV. The atoms then move, by 1.6 amu^½ Å in mass-weighted distance, and give 0.10 eV to phonons, so the emission peaks at 1.36 eV. By the forces that set off that motion, the phonons' mean energy is 22 meV, and so the Huang–Rhys factor is 4.4. That makes the band 0.11 eV wide at half its height in the cold, and 0.17 eV at 300 K. The two states' parabolas cross 4.8 eV up, which is the classical barrier to capture without light. Any error in DD-RSH-CAM's gap passes into these energies. Stiff modes rule the phonons' mean energy, so the Huang–Rhys factor is a lower bound. This hybrid's light, as it's calculated here, wasn't checked against measurement."]}, "run_times": ["HSE06 single point, with a search for lower states, in our DFT code (54 atoms): 169 s on 8 vCPUs (AMD EPYC).", "HSE06 relaxation, with a search for lower states, in our DFT code (54 atoms): 97 s on 8 vCPUs (AMD EPYC).", "HSE06 band edges of the host in our DFT code (6 atoms): 5 s on 16 vCPUs (AMD EPYC).", "HSE06 relaxation of the host's own cell in our DFT code (6 atoms): 15 s on 8 vCPUs (AMD EPYC).", "HSE06 band edges of the host in our DFT code (6 atoms): 19 s on 8 vCPUs (AMD EPYC).", "HSE06 relaxation, with a search for lower states, in our DFT code, 4 runs (54 atoms): 18 to 33 s each on one H200.", "DD-RSH-CAM single point, with a search for lower states, in our DFT code (54 atoms): 373 s on 8 vCPUs (AMD EPYC).", "DD-RSH-CAM relaxation, with a search for lower states, in our DFT code (54 atoms): 121 s on 8 vCPUs (AMD EPYC).", "DD-RSH-CAM band edges of the host in our DFT code (6 atoms): 8 s on 16 vCPUs (AMD EPYC).", "DD-RSH-CAM relaxation of the host's own cell in our DFT code (6 atoms): 13 s on 8 vCPUs (AMD EPYC).", "DD-RSH-CAM band edges of the host in our DFT code (6 atoms): 12 s on 8 vCPUs (AMD EPYC).", "DD-RSH-CAM relaxation, with a search for lower states, in our DFT code, 4 runs (54 atoms): 21 to 45 s each on one H200.", "DD-RSH-CAM single point, with a search for lower states, in our DFT code (54 atoms): 11 s on one H200.", "HSE06 single point of a reference in our DFT code, 2 runs (2 to 32 atoms): 69 to 120 s each on 8 vCPUs (Intel Xeon).", "r²SCAN+rVV10 single point, with a search for lower states, in our DFT code, 3 runs (54 atoms): 24 to 162 s each on 8 vCPUs (AMD EPYC, Intel Xeon).", "r²SCAN+rVV10 single point of a reference in our DFT code, 2 runs (2 to 32 atoms): 5 to 6 s each on 8 vCPUs (AMD EPYC, Intel Xeon).", "G₀W₀ of the host in our DFT code (6 atoms): 26 s on 16 vCPUs (Intel Xeon).", "G₀W₀ of a doped supercell in our DFT code (54 atoms): 40 s on 16 vCPUs (AMD EPYC)."]}